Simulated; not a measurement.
{"formula": "LiMgAuS2", "space_group": "Pccm", "property": "relaxed structure and formation energy", "method": {"name": "r²SCAN", "program": "dft", "known_error": "On compounds other than oxides and halides in our tests, it missed measured formation enthalpies by 0.06 eV per atom and volumes by 1.6% on average. Its competing phases and elements may have used any of our builds. Put on one zero, their energies agreed within 0.13 meV per atom in nine of ten, but about one magnetic run in fifty ended in another state."}, "notes": ["A learned potential took the relaxation's first steps, and DFT finished it. No distortion of lower symmetry was looked for, except any that an order of spins or orbitals brings, so the crystal may be unstable against one.", "The values with spin–orbit coupling rest on a further run, with no atom moved. All the others leave it out.", "The hull is built from a list of measured and predicted phases of these elements, in the same method. Most of those were relaxed by a learned potential and then loosely by DFT, which in a few left the potential's cell as it was.", "In our tests the cohesive energies of 22 transition metals missed by 0.4 eV per atom on average, and a compound carries its elements' errors in proportion.", "The formation energy is relative to bcc Li, hcp Mg, fcc Au and orthorhombic S₈.", "Our list of phases has no other structure of this formula, so none was compared.", "The gap in r²SCAN is typically 20 to 30% too narrow, by our tests.", "With spin–orbit coupling a gap in r²SCAN is usually too narrow, so it needn't be nearer the real one than the gap without."], "structure": {"cell": {"a": 5.155, "b": 6.021, "c": 6.478}, "sites": [["Li", "2e", 0, 0, 0.25], ["Mg", "2h", 0.5, 0.5, 0.25], ["Au", "2d", 0.5, 0, 0], ["S", "4q", 0.2165, 0.2966, 0]], "relaxed_in": "r²SCAN", "before_relaxation": {"source": "a calculated one from the Alexandria database", "space_group": "Pccm", "cell": {"a": 5.174, "b": 6.038, "c": 6.531}, "sites": [["Li", "2e", 0, 0, 0.25], ["Mg", "2h", 0.5, 0.5, 0.25], ["Au", "2d", 0.5, 0, 0], ["S", "4q", 0.2144, 0.298, 0]]}}, "values": {"formation_energy_eV_per_atom": -1.086, "energy_above_hull_meV_per_atom": 80, "cohesive_energy_eV_per_atom": 3.61, "band_gap_eV": 2.37, "gap_is_direct": false, "least_direct_gap_eV": 2.82, "density_g_per_cm3": 4.83, "volume_Å3_per_atom": 20.1, "magnetic_order": "none", "formation_energy_with_spin_orbit_eV_per_atom": -1.082, "band_gap_with_spin_orbit_eV": 2.21, "least_direct_gap_with_spin_orbit_eV": 2.53, "dimensions_of_bonding": 3, "is_polar": false, "nearest_neighbours_Å": {"Au–S": 2.31, "Mg–S": 2.5, "Li–S": 2.66}, "neighbours": {"Li": "4 S at 2.66 Å [LiS₄, with angles of 96, 105 and 130°]", "Mg": "4 S at 2.50 Å [MgS₄ tetrahedron, angles 99 to 121°]", "Au": "2 S at 2.31 Å (180° apart)", "S": "1 Au at 2.31 Å, 2 Mg at 2.50 Å and 2 Li at 2.66 Å"}, "shortest_distances_of_other_pairs_Å": {"Li–Au": 3.04, "Li–Li": 3.24, "Mg–Mg": 3.24, "Au–Au": 3.24, "Mg–Au": 3.42, "Li–Mg": 3.96}, "lowest_mixture_of_other_formulas": [{"formula": "LiAuS", "space_group": "Fddd", "share_of_atoms": 0.6, "formation_energy_eV_per_atom": -0.826, "structure_is_from": "the Materials Project"}, {"formula": "MgS", "space_group": "Fm-3m", "share_of_atoms": 0.4, "formation_energy_eV_per_atom": -1.677, "structure_is_from": "the Materials Project"}], "energy_above_that_mixture_meV_per_atom": 80}, "notes_on_the_results": {"notes": ["Through its 4 S, Li shares edges with 2 Li, and corners with 8 Mg. Through its 4 S, Mg shares edges with 2 Mg, and corners with 8 Li. That count leaves out Au.", "No moments survive from a start with parallel spins.", "The band gap is indirect, from the zone-boundary point k = (0, 0.5, 0) to Γ. The least direct gap lies at Γ. Here k is in the reciprocal axes of the conventional cell."]}, "run_times": {"relaxation_and_ground_state": ["The learned potential PET-MAD, first guess at the structure, which DFT may not use (10 atoms): 11 s on 4 vCPUs (AMD EPYC).", "r²SCAN single point, 3 runs (10 atoms): from 3 s (36 k-points) to 5 s (200 k-points) on 4 vCPUs (AMD EPYC), summing to 13 s.", "r²SCAN relaxation (10 atoms, 48 k-points, 6 steps): 6 s on 4 vCPUs (AMD EPYC).", "r²SCAN single point with band energies, 2 runs (10 atoms, 48 k-points): 4 s (bands at 10 k-points) and 6 s (bands at 94 k-points) on 4 vCPUs (AMD EPYC).", "r²SCAN+SOC single point with band energies, 2 runs (10 atoms, 36 k-points): 3 s (bands at 12 k-points) and 4 s (with a search for the band edges over many further k-points) on 16 vCPUs.", "Together these used 4.5 vCPU-minutes."]}}